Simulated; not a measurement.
{"formula": "V6CrGe", "space_group": "Amm2", "property": "optical response and colour of a metal", "method": {"name": "r²SCAN", "program": "dft", "known_error": "In our tests on 21 metals, its reflectance near 633 nm missed the measured one by 4 percentage points in the median, but by 19 to 28 in copper, TiN and AuAl₂, and in an earlier test by 38 in VN."}, "notes": ["The spectrum is that of independent particles, without local fields or spin–orbit coupling. The free electrons' damping isn't calculated, but taken as 0.1 eV. The transitions between bands are smeared by 0.1 eV, and their lifetimes, which would smooth peaks and dips, are left out.", "A reflectance is a flat surface's at normal incidence, and the colour is that of its mirror reflection in daylight. They and ε are means over polarisations. The film is free-standing and has that mean ε, and the sunlight is AM1.5G. The sphere is far smaller than the wavelength, and a value for a range is a mean over photon energy. The dip is the lowest clear local minimum from 390 to 750 nm, and its place is only rough.", "The lowest plasmon is taken as the first energy at which ε₁ rises through zero with an ε₂ under 2, or under 5 if that zero is sharp. The strongest peak of energy loss can lie far higher. Over 8 eV ε₁ often grazes zero, so the plasmon can be many eV wide, and another zero could have counted. Its energy hasn't been tested against measurement.", "The remaining notes are on the crystal's structure and ground state.", "r²SCAN puts the magnetic metals Cr, Fe and Co too low in energy beside many of their compounds, so one that has been made can seem unstable, most of all where that element is among its competing phases."], "caution": "The crystal's structure or ground state is in some doubt; see the notes after the results.", "values": {"unscreened_plasma_energy_of_free_electrons_eV": 3.54, "least_unscreened_plasma_energy_over_polarisations_eV": 2.87, "polarisation_of_plasmon_and_onset": "along b", "lowest_plasmon_eV": 17.47, "interband_onset_eV": null, "reflectance_percent": {"450 nm": 53, "550 nm": 55, "633 nm": 58, "650 nm": 59}, "permittivity_at_633_nm": {"ε1": 0.06, "ε2": 27}, "dip_in_reflectance": {"wavelength_nm": 430, "reflectance_percent": 53}, "interband_ε2": {"0.5 eV": 68, "0.75 eV": 59, "1 eV": 57, "1.25 eV": 46, "1.5 eV": 36, "2 eV": 26, "3 eV": 25, "5 eV": 9.7}, "colour_CIELAB": {"L*": 79, "a*": 2, "b*": 2, "C*": 3}, "sunlight_absorbed_by_an_opaque_piece_percent": 38, "daylight_through_a_10_nm_film_percent": 18, "width_of_hyperbolic_range_eV": 0.0, "absorption_of_a_small_sphere_in_water_um2_per_um3": {"400 to 700 nm": 10, "700 to 1350 nm": 3.6}, "mean_interband_ε2_from_800_to_2500_nm": 52}, "structure": {"cell": {"a": 4.191, "b": 5.91, "c": 8.395}, "sites": [["V", "2a", 0, 0, 0], ["V", "2b", 0.5, 0, 0.2564], ["V", "4d", 0, 0.2348, 0.2564], ["V", "4e", 0.5, 0.2445, 0.5069], ["Cr", "2a", 0, 0, 0.5141], ["Ge", "2b", 0.5, 0, 0.7604]], "relaxed_in": "r²SCAN", "starting_structure": "a calculated one from the Alexandria database"}, "ground_state": {"method": "r²SCAN", "program": "dft", "energy_above_hull_meV_per_atom": 66, "magnetic_order": "none"}, "notes_on_the_results": {"notes": ["The free electrons' plasma energy is 3.54 eV (2.9 along a, 4.1 along b and 3.5 along c). The plasmon is given for light polarised along b, where the crystal conducts best. That polarisation's ε₁ first rises through zero at 0.63 eV, but with an ε₂ of 72 that is too damped to count as a plasmon. The lowest zero that is sharp, or has little loss, is the plasmon at 17.47 eV.", "Up to 8 eV, the mean ε₂ of the transitions between bands has a local peak of 29 at 3.2 eV. For light polarised along b, the ε₂ of the transitions between bands is already over 1 at 0.3 eV, the lowest energy that is looked at, so no onset is given. A clear window, in which it stays under 1 just above the plasmon, is looked for only where the plasmon lies under 5 eV.", "At 633 nm, by axis, ε is 0.08 + 29i along a, −0.77 + 24i along b and 0.87 + 28i along c. Depending on the polarisation, it reflects 59% along a, 57% along b and 58% along c, a contrast of 2 points.", "The absorption of a small sphere of it in water has no strong, clear peak between 0.5 and 5 eV, but rises to 46 μm² per μm³ by 5 eV. The sphere's plasmon needs ε₁ near −3.5 and a small ε₂.", "From 1.50 eV to 2.07 eV, ε₁ is negative for one polarisation and positive for another, and that is the widest of several such stretches. But to count as hyperbolic it has to be larger in size than ε₂ in both, and no such range is 0.05 eV wide. Within that stretch it comes nearest at 1.64 eV, where ε is 1.2 + 35i along a, −4.9 + 30i along b and 0.71 + 32i along c.", "The remaining notes are on the crystal's structure and ground state.", "Another structure of this formula, one from Alexandria in space group Pm-3, lies 47 meV per atom below the crystal."]}, "run_times": {"this_property": ["r²SCAN single point with independent-particle optics (8 atoms, 648 k-points, 324-point k-mesh for the optics, 123 bands, k·p interpolation between the k-points): 1.8 min on 4 vCPUs (Intel Xeon)."]}}